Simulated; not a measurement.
{"subject": "Diffusion of F as an interstitial along the coincidence interface of Si-terminated CoSi2(111) with Ta-terminated WC-type TaN(0001)", "series": ["Interstitials diffusing along the coincidence interface of Si-terminated CoSi2(111) with Ta-terminated WC-type TaN(0001), in which the moving element changes", "Diffusion of F as an interstitial along interfaces of CoSi2 (fluorite), in which the liner or cap changes"], "method": "Plane-wave PAW r²SCAN, at a cutoff of 570 eV, with no spin–orbit coupling, zero-point energy, tunnelling or entropy. The periodic cell has 189 sites and one defect, 9.9 Å from its images. Its size is fixed, as are the atoms at its second interface, 15.5 Å away through the CoSi2 and 11.0 Å on the other side. The perfect crystal's cell has 96 sites, and meshes that are about as dense. The perfect crystal's lowest form was also relaxed in r²SCAN in a cell of 324 sites. That changes its lowest energy by -0.10 eV in r²SCAN, and the segregation energies count from there. PBEsol and RPBE take r²SCAN's change. The perfect crystal's barriers are still the smaller cell's. A learned potential proposed the defect's forms and the hops between them, some of several atoms at once, from 4.5 Å into the CoSi2, where heights are negative, to 1.0 Å beyond the interface. The guest wasn't tried on the sites of the TaN or inside that, where it may lie lower. An optimiser of ours then relaxed on r²SCAN's forces the forms that might be lowest, and the forms and saddles of the lowest routes, aiming at 0.03 eV/Å, on 4 k-points and with a Gaussian smearing of 0.25 eV. Those runs had no spin. For some lesser hop it found only a path that stays under the route's top, and no saddle. Hops in which atoms pass from site to site in a ring round the cell, or that take an antisite about half its width from the rest of the defect, were left out. Each relaxed hop was traced from end to end, in steps that move no atom by more than about 1 Å, so a short one may have no points but its ends and its top. No frequencies were calculated. Each energy is a single point on 24 k-points, with a search for lower electronic states, extrapolated from a smearing of 0.15 eV. There the program solves a few k-points and interpolates to the rest, and the search's trials take a coarser mesh. The other methods are such single points on r²SCAN's deciding structures, on 24 k-points, scaled to their own volume of CoSi2: PBEsol (510 eV, lengths × 0.9993) and RPBE (510 eV, lengths × 1.0144). Lengths, charges and moments are r²SCAN's. A route is a chain of hops that carries F on without end, at least partly along the named direction, and its migration barrier is its highest point over that defect's lowest form. Each migration barrier counts from the lowest state in its own cell, so where the interface binds the mover it can have a higher one than the crystal and still carry more.", "known_errors": "In random cases without a gap, a second search, twice as hard and on another potential, changed the easiest direction's value by 0.03 eV on average (2% of the mean value), and by over 0.1 eV in 4 of 32, and the other direction's by 0.02 eV on average (1% of the mean value), and by over 0.1 eV in 3 of 32. In tests, mostly of metals' grain boundaries, a new search in a cell of about twice the area changed the easiest direction's value by 0.15 eV on average (8% of the mean value), and by over 0.1 eV in 7 of 12, and the other direction's by 0.13 eV on average (6% of the mean value), and by over 0.1 eV in 3 of 11. One ordered boundary or interface at 0 K isn't a real one, which is more disordered and has many routes. ", "lab_check": "This sort missed its lab check, of activation energies along wires' interfaces. Differences between liners or caps were off by 0.39 eV, or 128% of their measured size. Real liners and caps are often amorphous, and ours are crystals.", "clean_interface": {"method": "r²SCAN", "surface_cells_of_wire_and_partner": [7, 12], "angle_between_their_shortest_lattice_vectors_deg": 10.9, "wire_strain_percent": 0, "partner_principal_strains_percent": [-2.2, -2.2], "wire_thickness_A": 15.5, "partner_thickness_A": 11.0, "wire_atoms_in_a_full_layer": 21, "wire_atoms_added_at_the_interface": 0, "wires_outer_layers": [{"atoms": 21, "spacing_from_the_partners_first_layer_A": 2.78}], "pairs_across_the_interface": {"Co-N": {"shortest_A": 3.96}, "Co-Ta": {"shortest_A": 2.75, "within_3.55_A": {"pairs_per_nm2": 21.0, "mean_A": 3.06}}, "Si-N": {"shortest_A": 3.57}, "Si-Ta": {"shortest_A": 2.42, "within_3.37_A": {"pairs_per_nm2": 25.7, "mean_A": 2.79}}}, "a_layer_of_the_wire": "It has 3 planes, over which its values are means. The outermost plane is 2.15 Å from the partner's first layer.", "work_of_separation_J_m2": 3.88, "work_of_parting_one_layer_within_the_wire_J_m2": 2.96, "found_by": "learned potentials' searches over translations and the number of the wire's formula units, with the lowest forms relaxed in r²SCAN. The orientation and termination were chosen, and the interface was kept sharp."}, "doubts": ["Some of these results are doubtful; see the notes after them."], "in_the_perfect_crystal": [{"defect": "F as an interstitial", "searched": {"PET-MAD": {"starts": 27, "forms": 3, "paths": 67}, "r²SCAN": {"forms": 2, "paths": 3, "further_tops_looked_at": 2}}, "forms": [{"form": "A", "F": {"neighbours_A": {"Si": [1.85, 1.86]}, "next_atom_beyond_those_A": 2.7, "Voronoi_volume_A3": 13.8, "Bader_charge_e": -0.99}, "atoms_between_sites": ["Co", "F"], "host_atoms_well_off_their_sites": 1, "over_the_lowest_form_eV": {"r²SCAN": 0.0}}, {"form": "B", "F": {"neighbours_A": {"Si": [1.79, 1.79], "Co": [1.9]}, "next_atom_beyond_those_A": 2.47, "Voronoi_volume_A3": 11.8, "Bader_charge_e": -0.97}, "over_the_lowest_form_eV": {"r²SCAN": 1.11}}], "main_hops": [{"hop": 1, "between_forms": ["B", "B"], "atoms_that_move_A": [["Si", 0.86], ["Si", 0.86]], "Si_at_the_top": {"neighbours_A": {"F": [1.77], "Co": [2.14, 2.14, 2.35], "Si": [2.38, 2.48, 2.48]}, "next_atom_beyond_those_A": 3.07, "Voronoi_volume_A3": 11.4, "Bader_charge_e": 0.92}, "top_over_its_two_ends_eV": {"r²SCAN": [0.15, 0.15]}, "top_over_the_lowest_form_eV": {"r²SCAN": 1.26}}, {"hop": 2, "between_forms": ["B", "B"], "atoms_that_move_A": [["F", 1.57]], "F_at_the_top": {"neighbours_A": {"Si": [1.69], "Co": [1.91]}, "next_atom_beyond_those_A": 2.25, "Voronoi_volume_A3": 11.1, "Bader_charge_e": -0.92}, "top_over_its_two_ends_eV": {"r²SCAN": [0.46, 0.46]}, "top_over_the_lowest_form_eV": {"r²SCAN": 1.57}}], "lowest_route_in_any_direction": {"hops_in_a_repeat": 5, "repeat_A": 3.76, "highest_hop": 2, "migration_barrier_eV": {"r²SCAN": 1.57, "PBEsol": 1.47, "RPBE": 1.36}}}], "at_the_interface": [{"defect": "F as an interstitial", "searched": {"PET-MAD": {"starts": 207, "forms": 123, "paths": 597}, "r²SCAN": {"forms": 26, "paths": 11, "further_tops_looked_at": 30}}, "forms": [{"form": "A", "F": {"height_A": 0.11, "neighbours_A": {"Ta": [1.99, 2.03, 2.05]}, "next_atom_beyond_those_A": 2.52, "Voronoi_volume_A3": 10.9, "Bader_charge_e": -0.8}, "over_the_lowest_form_eV": {"r²SCAN": 0.0}}, {"form": "B", "F": {"height_A": 0.32, "neighbours_A": {"Ta": [1.97, 2.02, 2.03]}, "next_atom_beyond_those_A": 2.39, "Voronoi_volume_A3": 10.8, "Bader_charge_e": -0.83}, "over_the_lowest_form_eV": {"r²SCAN": 0.73}}, {"form": "C", "F": {"height_A": 0.23, "neighbours_A": {"Ta": [2.02, 2.03, 2.06]}, "next_atom_beyond_those_A": 2.33, "Voronoi_volume_A3": 11.6, "Bader_charge_e": -0.85}, "over_the_lowest_form_eV": {"r²SCAN": 0.97}}, {"form": "D", "F": {"height_A": -0.02, "neighbours_A": {"Si": [1.98], "Ta": [2.06, 2.09, 2.1], "Co": [2.33]}, "next_atom_beyond_those_A": 2.59, "Voronoi_volume_A3": 11.0, "Bader_charge_e": -0.88}, "over_the_lowest_form_eV": {"r²SCAN": 1.35}}, {"form": "E", "F": {"height_A": -0.11, "neighbours_A": {"Ta": [2.06, 2.08, 2.16]}, "next_atom_beyond_those_A": 2.44, "Voronoi_volume_A3": 12.3}, "atoms_between_sites": ["Co", "F", "Si", "Si"], "host_atoms_well_off_their_sites": 3, "over_the_lowest_form_eV": {"r²SCAN": 1.41}}, {"form": "F", "F": {"height_A": -0.04, "neighbours_A": {"Ta": [2.04, 2.09, 2.11]}, "next_atom_beyond_those_A": 2.5, "Voronoi_volume_A3": 12.5}, "atoms_between_sites": ["Co", "Co", "Co", "Co", "F", "Si", "Si", "Si", "Si"], "host_atoms_well_off_their_sites": 7, "over_the_lowest_form_eV": {"r²SCAN": 1.52}}, {"form": "G", "F": {"height_A": -0.27, "neighbours_A": {"Co": [1.96], "Ta": [2.1, 2.21, 2.26]}, "next_atom_beyond_those_A": 2.87, "Voronoi_volume_A3": 13.5}, "atoms_between_sites": ["Co", "Co", "Co", "F", "Si", "Si"], "host_atoms_well_off_their_sites": 3, "over_the_lowest_form_eV": {"r²SCAN": 2.12}}], "main_hops": [{"hop": 1, "between_forms": ["B", "D"], "atoms_that_move_A": [["F", 1.66]], "F_at_the_top": {"height_A": -0.01, "neighbours_A": {"Ta": [1.96, 2.0]}, "next_atom_beyond_those_A": 2.34, "Voronoi_volume_A3": 10.9, "Bader_charge_e": -0.83}, "top_over_its_two_ends_eV": {"r²SCAN": [1.38, 0.76]}, "top_over_the_lowest_form_eV": {"r²SCAN": 2.11}}, {"hop": 2, "between_forms": ["G", "E"], "atoms_that_move_A": [["F", 1.42]], "F_at_the_top": {"height_A": -0.27, "neighbours_A": {"Co": [1.96], "Ta": [2.1, 2.21, 2.26]}, "next_atom_beyond_those_A": 2.87, "Voronoi_volume_A3": 13.5}, "top": "Its higher end, as no barrier was found between the two.", "top_over_its_two_ends_eV": {"r²SCAN": [0.0, 0.71]}, "top_over_the_lowest_form_eV": {"r²SCAN": 2.12}}, {"hop": 3, "between_forms": ["F", "G"], "atoms_that_move_A": [["F", 1.57]], "F_at_the_top": {"height_A": -0.36, "neighbours_A": {"Co": [1.93], "Ta": [2.06, 2.19]}, "next_atom_beyond_those_A": 2.59, "Voronoi_volume_A3": 13.7}, "top_over_its_two_ends_eV": {"r²SCAN": [0.73, 0.13]}, "top_over_the_lowest_form_eV": {"r²SCAN": 2.25}}, {"hop": 4, "between_forms": ["D", "C"], "atoms_that_move_A": [["F", 1.68]], "F_at_the_top": {"height_A": -0.2, "neighbours_A": {"Co": [1.96], "Ta": [2.06, 2.06], "Si": [2.11]}, "next_atom_beyond_those_A": 2.56, "Voronoi_volume_A3": 11.3, "Bader_charge_e": -0.86}, "top_over_its_two_ends_eV": {"r²SCAN": [0.96, 1.33]}, "top_over_the_lowest_form_eV": {"r²SCAN": 2.31}}], "lowest_route_along_[-101]": {"highest_hop": 4, "migration_barrier_eV": {"r²SCAN": 2.31, "PBEsol": 2.14, "RPBE": 2.08}}, "lowest_route_along_[1-21]": {"highest_hop": 4, "migration_barrier_eV": {"r²SCAN": 2.31, "PBEsol": 2.14, "RPBE": 2.08}}}], "result": {"in the perfect crystal": {"migration_barrier_eV": {"r²SCAN": 1.57, "PBEsol": 1.47, "RPBE": 1.36}}, "along [-101]": {"migration_barrier_eV": {"r²SCAN": 2.31, "PBEsol": 2.14, "RPBE": 2.08}}, "along [1-21]": {"migration_barrier_eV": {"r²SCAN": 2.31, "PBEsol": 2.14, "RPBE": 2.08}}, "segregation_energy_eV_negative_if_bound": {"r²SCAN": -0.98, "PBEsol": -0.89, "RPBE": -0.81}, "easiest_top_over_the_lowest_state_in_the_perfect_crystal_eV": {"r²SCAN": 1.33, "PBEsol": 1.25, "RPBE": 1.26}, "easiest_direction_less_the_perfect_crystal_eV": {"r²SCAN": 0.73, "PBEsol": 0.67, "RPBE": 0.71}, "agreement": "The methods agree on the sign. In r²SCAN, PBEsol and RPBE the migration barrier is higher along the interface. They span 0.06 eV, or 8% of the largest.", "with_the_segregation_energy_counted": {"about": "That difference plus the segregation energy is the change in the activation energy of the flux that this defect carries, while it's dilute and in equilibrium with the perfect crystal. A strongly bound one soon fills its sites, and then gains less. Another defect may carry more.", "easiest_direction_less_the_perfect_crystal_eV": {"r²SCAN": -0.25, "PBEsol": -0.22, "RPBE": -0.1}, "agreement": "The methods agree on the sign. In r²SCAN, PBEsol and RPBE that flux has a lower activation energy along the interface. They span 0.15 eV, or 60% of the largest."}, "log10_rates": {"about": "The common logarithm of (kT/h) exp(−E/kT), per second, with that migration barrier as E. The prefactor is assumed, and entropies and correlation are left out, so it may be off by a few powers of ten. It's for a defect that is already there.", "at_100_C": {"easiest direction": {"r²SCAN": -18.3, "PBEsol": -16.0, "RPBE": -15.2, "spread": 3.1}, "perfect crystal": {"r²SCAN": -8.3, "PBEsol": -7.0, "RPBE": -5.5, "spread": 2.8}}, "at_400_C": {"easiest direction": {"r²SCAN": -4.1, "PBEsol": -2.9, "RPBE": -2.4, "spread": 1.7}, "perfect crystal": {"r²SCAN": 1.4, "PBEsol": 2.1, "RPBE": 3.0, "spread": 1.6}}}}, "structures": {"of": "F as an interstitial, at the interface, relaxed in r²SCAN", "cell_A": [[9.3964, 3.255, 0.0], [-7.5171, 6.51, 0.0], [-0.1639, 0.9145, 26.5371]], "interface_at_z_A": 13.27, "symbols": "Si Si Si Si Si Si Si Co Co Co Co Co Co Co Si Si Si Si Si Si Si N N N N N N N N N N N N Ta Ta Ta Ta Ta Ta Ta Ta Ta Ta Ta Ta Si Si Si Si Si Si Si Co Co Co Co Co Co Co Si Si Si Si Si Si Si Si Si Si Si Si Si Si Co Co Co Co Co Co Co Si Si Si Si Si Si Si Si Si Si Si Si Si Si Co Co Co Co Co Co Co Si Si Si Si Si Si Si Si Si Si Si Si Si Si Co Co Co Co Co Co Co Si Si Si Si Si Si Si Ta Ta Ta Ta Ta Ta Ta Ta Ta Ta Ta Ta N N N N N N N N N N N N Ta Ta Ta Ta Ta Ta Ta Ta Ta Ta Ta Ta N N N N N N N N N N N N Ta Ta Ta Ta Ta Ta Ta Ta Ta Ta Ta Ta F", "lowest_form_A": [[1.67, 10.32, 25.23], [-2.22, 3.85, 25.54], [-4.14, 7.26, 25.21], [1.7, 3.81, 25.21], [-0.37, 7.23, 25.24], [5.19, 3.73, 25.2], [3.33, 7.01, 25.23], [-0.28, 9.35, 25.7], [5.3, 6.03, 25.63], [-5.94, 5.94, 25.7], [-0.35, 2.76, 25.63], [-2.2, 6.02, 25.65], [3.42, 2.76, 26.13], [1.46, 6.03, 25.7], [7.32, 3.99, 0.1], [-3.95, 4.06, 0.1], [1.69, 0.74, 0.13], [-0.13, 4.01, 0.1], [-2.02, 7.27, 0.14], [3.58, 4.04, 0.13], [1.71, 7.27, 0.1], [3.73, 4.38, 21.62], [-0.01, 7.63, 21.68], [0.94, 4.9, 21.61], [1.87, 2.2, 21.62], [-2.83, 8.19, 21.63], [-1.88, 5.46, 21.58], [-0.97, 2.74, 21.58], [-4.71, 6.03, 21.6], [5.61, 6.57, 21.57], [6.53, 3.84, 21.6], [1.85, 9.8, 21.67], [2.8, 7.1, 21.67], [5.26, 4.99, 23.02], [1.55, 8.18, 23.33], [2.44, 5.46, 23.11], [3.42, 2.76, 23.17], [-1.25, 8.77, 23.11], [-0.32, 5.97, 23.08], [0.57, 3.22, 23.02], [-3.07, 6.56, 23.03], [-2.21, 3.84, 23.08], [8.09, 4.4, 23.07], [-5.94, 7.06, 23.11], [4.4, 7.66, 23.07], [-5.81, 5.1, 1.58], [-0.18, 1.84, 1.57], [-2.04, 5.11, 1.57], [3.59, 1.86, 1.79], [1.7, 5.11, 1.58], [-0.16, 8.37, 1.58], [5.46, 5.12, 1.57], [1.71, 7.28, 2.34], [7.34, 4.03, 2.34], [-3.92, 4.03, 2.34], [1.68, 0.75, 2.37], [-0.18, 4.01, 2.34], [-2.01, 7.26, 2.38], [3.59, 4.06, 2.38], [1.68, 9.44, 3.14], [-2.05, 2.94, 3.14], [-3.93, 6.19, 3.14], [1.7, 2.94, 3.14], [-0.15, 6.18, 3.14], [5.48, 2.95, 3.14], [3.59, 6.22, 3.14], [-3.92, 4.03, 4.65], [-5.81, 7.28, 4.67], [-0.18, 4.03, 4.66], [-2.04, 7.29, 4.68], [3.59, 4.03, 4.68], [1.71, 7.28, 4.66], [7.35, 4.04, 4.65], [3.6, 6.2, 5.43], [1.7, 9.45, 5.42], [-2.06, 2.95, 5.43], [-3.92, 6.21, 5.42], [1.7, 2.94, 5.42], [-0.17, 6.2, 5.44], [5.48, 2.95, 5.43], [3.59, 8.37, 6.16], [-0.18, 1.86, 6.18], [-2.05, 5.12, 6.2], [3.59, 1.87, 6.18], [1.71, 5.12, 6.18], [-0.17, 8.37, 6.19], [5.47, 5.12, 6.22], [-2.08, 2.96, 7.72], [-3.9, 6.23, 7.7], [1.69, 2.95, 7.71], [-0.17, 6.2, 7.73], [5.48, 2.97, 7.72], [3.6, 6.18, 7.71], [1.72, 9.45, 7.7], [5.46, 5.12, 8.56], [3.65, 8.35, 8.44], [-0.22, 1.87, 8.49], [-2.05, 5.12, 8.51], [3.6, 1.91, 8.47], [1.73, 5.11, 8.48], [-0.17, 8.38, 8.5], [-3.89, 4.02, 9.32], [-5.8, 7.29, 9.09], [-0.16, 4.05, 9.27], [-2.06, 7.3, 9.27], [3.58, 4.05, 9.32], [1.74, 7.3, 9.18], [7.33, 4.02, 9.31], [-0.21, 1.87, 10.73], [-2.03, 5.13, 10.75], [3.54, 1.89, 10.72], [1.73, 5.15, 10.74], [-0.18, 8.4, 10.74], [5.46, 5.11, 10.82], [3.66, 8.36, 10.69], [7.23, 3.93, 11.79], [-3.81, 3.95, 11.82], [-5.86, 7.29, 11.29], [-0.12, 4.08, 11.6], [-2.11, 7.31, 11.6], [3.51, 4.12, 11.81], [1.8, 7.37, 11.45], [-1.89, 2.8, 12.22], [-4.19, 6.23, 12.2], [1.71, 2.8, 12.21], [-0.01, 6.38, 12.04], [5.28, 2.93, 12.16], [3.62, 6.3, 12.16], [1.78, 9.54, 12.22], [5.31, 4.93, 14.15], [1.56, 8.12, 14.36], [2.46, 5.46, 14.32], [3.44, 2.79, 14.31], [-1.22, 8.69, 14.35], [-0.3, 5.99, 14.51], [0.56, 3.29, 14.41], [-3.14, 6.61, 14.47], [-2.24, 3.8, 14.49], [8.12, 4.34, 14.34], [-5.96, 7.12, 14.26], [4.37, 7.66, 14.32], [3.74, 4.38, 15.76], [0.0, 7.62, 15.88], [0.93, 4.91, 15.88], [1.86, 2.22, 15.8], [-2.83, 8.21, 15.85], [-1.91, 5.47, 15.91], [-0.98, 2.73, 15.86], [-4.72, 6.03, 15.82], [5.59, 6.55, 15.81], [6.55, 3.83, 15.78], [1.87, 9.79, 15.79], [2.81, 7.08, 15.82], [5.3, 4.92, 17.23], [1.56, 8.18, 17.28], [2.49, 5.46, 17.27], [3.43, 2.76, 17.26], [-1.27, 8.72, 17.27], [-0.33, 6.01, 17.32], [0.61, 3.29, 17.28], [-3.16, 6.56, 17.3], [-2.22, 3.83, 17.3], [8.12, 4.37, 17.26], [-5.97, 7.1, 17.25], [4.36, 7.64, 17.26], [3.74, 4.38, 18.71], [-0.01, 7.64, 18.75], [0.93, 4.92, 18.73], [1.87, 2.2, 18.72], [-2.84, 8.19, 18.73], [-1.9, 5.47, 18.74], [-0.96, 2.74, 18.73], [-4.73, 6.01, 18.72], [5.6, 6.55, 18.71], [6.55, 3.84, 18.71], [1.86, 9.8, 18.73], [2.8, 7.1, 18.74], [5.3, 4.92, 20.15], [1.55, 8.18, 20.23], [2.49, 5.47, 20.19], [3.43, 2.76, 20.18], [-1.27, 8.72, 20.19], [-0.32, 6.01, 20.2], [0.61, 3.29, 20.17], [-3.15, 6.56, 20.17], [-2.21, 3.84, 20.17], [8.12, 4.37, 20.17], [-5.97, 7.09, 20.18], [4.36, 7.64, 20.18], [-1.92, 5.42, 13.38]], "top_of_the_easiest_route_A": [[1.67, 10.32, 25.23], [-2.22, 3.85, 25.54], [-4.14, 7.26, 25.21], [1.7, 3.81, 25.21], [-0.37, 7.23, 25.24], [5.19, 3.73, 25.2], [3.33, 7.01, 25.23], [-0.28, 9.35, 25.7], [5.3, 6.03, 25.63], [-5.94, 5.94, 25.7], [-0.35, 2.76, 25.63], [-2.2, 6.02, 25.65], [3.42, 2.76, 26.13], [1.46, 6.03, 25.7], [7.32, 3.99, 0.1], [-3.95, 4.06, 0.1], [1.69, 0.74, 0.13], [-0.13, 4.01, 0.1], [-2.02, 7.27, 0.14], [3.58, 4.04, 0.13], [1.71, 7.27, 0.1], [3.73, 4.38, 21.62], [-0.01, 7.63, 21.68], [0.94, 4.9, 21.61], [1.87, 2.2, 21.62], [-2.83, 8.19, 21.63], [-1.88, 5.46, 21.58], [-0.97, 2.74, 21.58], [-4.71, 6.03, 21.6], [5.61, 6.57, 21.57], [6.53, 3.84, 21.6], [1.85, 9.8, 21.67], [2.8, 7.1, 21.67], [5.26, 4.99, 23.02], [1.55, 8.18, 23.33], [2.44, 5.46, 23.11], [3.42, 2.76, 23.17], [-1.25, 8.77, 23.11], [-0.32, 5.97, 23.08], [0.57, 3.22, 23.02], [-3.07, 6.56, 23.03], [-2.21, 3.84, 23.08], [8.09, 4.4, 23.07], [-5.94, 7.06, 23.11], [4.4, 7.66, 23.07], [-5.83, 5.1, 1.58], [-0.19, 1.85, 1.57], [-2.06, 5.12, 1.57], [3.56, 1.86, 1.78], [1.68, 5.12, 1.58], [-0.18, 8.38, 1.58], [5.44, 5.12, 1.57], [1.69, 7.28, 2.34], [7.32, 4.04, 2.33], [-3.94, 4.03, 2.34], [1.65, 0.75, 2.37], [-0.2, 4.02, 2.34], [-2.04, 7.27, 2.38], [3.56, 4.07, 2.37], [1.66, 9.44, 3.14], [-2.08, 2.95, 3.14], [-3.95, 6.19, 3.14], [1.67, 2.94, 3.14], [-0.17, 6.18, 3.14], [5.45, 2.96, 3.13], [3.57, 6.23, 3.13], [-3.97, 4.04, 4.65], [-5.86, 7.29, 4.66], [-0.22, 4.04, 4.65], [-2.1, 7.3, 4.67], [3.53, 4.04, 4.67], [1.66, 7.29, 4.65], [7.3, 4.05, 4.65], [3.54, 6.21, 5.41], [1.65, 9.47, 5.42], [-2.1, 2.97, 5.43], [-3.97, 6.21, 5.42], [1.65, 2.95, 5.42], [-0.23, 6.21, 5.42], [5.42, 2.97, 5.41], [3.54, 8.38, 6.14], [-0.23, 1.88, 6.19], [-2.1, 5.13, 6.21], [3.54, 1.88, 6.16], [1.65, 5.12, 6.17], [-0.23, 8.38, 6.17], [5.42, 5.14, 6.2], [-2.14, 2.99, 7.72], [-3.96, 6.24, 7.7], [1.61, 2.96, 7.69], [-0.26, 6.22, 7.71], [5.39, 3.0, 7.69], [3.52, 6.19, 7.7], [1.63, 9.49, 7.7], [5.4, 5.14, 8.53], [3.56, 8.37, 8.42], [-0.29, 1.91, 8.52], [-2.12, 5.14, 8.55], [3.52, 1.92, 8.46], [1.62, 5.11, 8.47], [-0.29, 8.41, 8.46], [-3.98, 4.05, 9.29], [-5.88, 7.3, 9.1], [-0.25, 4.07, 9.31], [-2.16, 7.33, 9.28], [3.5, 4.06, 9.28], [1.63, 7.32, 9.06], [7.27, 4.04, 9.27], [-0.28, 1.91, 10.77], [-2.14, 5.16, 10.8], [3.45, 1.92, 10.71], [1.61, 5.1, 10.71], [-0.32, 8.43, 10.72], [5.44, 5.12, 10.77], [3.56, 8.4, 10.67], [7.18, 3.96, 11.76], [-3.86, 4.02, 11.81], [-5.94, 7.31, 11.31], [-0.22, 4.14, 11.85], [-2.3, 7.34, 11.71], [3.45, 4.12, 11.72], [1.62, 7.35, 11.22], [-2.02, 2.8, 12.21], [-4.26, 6.24, 12.23], [1.66, 2.83, 12.24], [-0.35, 6.39, 11.97], [5.23, 2.98, 12.15], [3.66, 6.25, 11.98], [1.7, 9.54, 12.2], [5.33, 4.94, 14.15], [1.54, 8.2, 14.49], [2.5, 5.34, 14.43], [3.45, 2.74, 14.3], [-1.19, 8.68, 14.32], [-0.33, 5.96, 14.46], [0.56, 3.31, 14.44], [-3.08, 6.57, 14.42], [-2.2, 3.9, 14.42], [8.11, 4.39, 14.33], [-5.96, 7.11, 14.25], [4.45, 7.67, 14.32], [3.77, 4.35, 15.79], [-0.0, 7.63, 15.9], [0.94, 4.9, 15.91], [1.88, 2.2, 15.8], [-2.8, 8.18, 15.83], [-1.88, 5.48, 15.91], [-0.97, 2.75, 15.86], [-4.7, 6.02, 15.81], [5.62, 6.56, 15.8], [6.57, 3.84, 15.77], [1.87, 9.81, 15.82], [2.82, 7.07, 15.83], [5.32, 4.92, 17.23], [1.56, 8.18, 17.31], [2.5, 5.46, 17.29], [3.44, 2.74, 17.26], [-1.26, 8.72, 17.27], [-0.32, 6.01, 17.32], [0.62, 3.28, 17.3], [-3.14, 6.56, 17.29], [-2.21, 3.83, 17.29], [8.13, 4.38, 17.27], [-5.96, 7.09, 17.25], [4.37, 7.64, 17.26], [3.75, 4.37, 18.72], [-0.01, 7.64, 18.76], [0.94, 4.92, 18.74], [1.88, 2.2, 18.72], [-2.83, 8.19, 18.73], [-1.89, 5.46, 18.74], [-0.96, 2.74, 18.73], [-4.72, 6.01, 18.72], [5.62, 6.55, 18.71], [6.56, 3.84, 18.71], [1.87, 9.8, 18.74], [2.81, 7.09, 18.74], [5.3, 4.92, 20.15], [1.55, 8.18, 20.24], [2.5, 5.47, 20.19], [3.43, 2.75, 20.19], [-1.27, 8.72, 20.19], [-0.32, 6.01, 20.2], [0.62, 3.29, 20.17], [-3.15, 6.56, 20.17], [-2.21, 3.84, 20.16], [8.12, 4.37, 20.18], [-5.97, 7.09, 20.18], [4.36, 7.64, 20.17], [1.93, 6.77, 13.06]]}, "notes_on_the_results": {"doubts": ["For F as an interstitial, in the perfect crystal: its lowest form also has Co of the clean cell over 0.7 Å from any site, as when the guest pushes an atom aside or takes its place. Its routes don't pass that form, so its barriers assume equilibrium between the forms, and leaving it may take more."]}, "run_times": ["search for forms and paths on the learned potential PET-MAD, 2 runs (97 to 190 atoms): 3 to 13,498 s each on 16 vCPUs (AMD EPYC).", "r²SCAN relaxations of forms, paths and saddles in the DFT code, 18 runs (190 atoms): 26 to 277 s each on one H100.", "force constants on the learned potential PET-MAD, from which DFT's optimiser starts, 11 runs (190 atoms): 112 to 390 s each on 8 vCPUs (AMD EPYC, Intel Xeon).", "search for forms and paths on the learned potential PET-MAD, 18 runs (97 to 190 atoms): 3 to 4,837 s each on 8 vCPUs (AMD EPYC, Intel Xeon).", "r²SCAN single point, with a search for lower electronic states, in the DFT code, 13 runs (189 to 325 atoms): 75 to 104 s each on one H100.", "PBEsol stresses of the perfect crystal, for its lattice, in the DFT code (3 atoms): 6 s on 16 vCPUs (AMD EPYC).", "PBEsol single point, with a search for lower electronic states, in the DFT code, 4 runs (189 to 190 atoms): 30 to 36 s each on one H100.", "RPBE stresses of the perfect crystal, for its lattice, in the DFT code (3 atoms): 6 s on 16 vCPUs (AMD EPYC).", "RPBE single point, with a search for lower electronic states, in the DFT code, 4 runs (189 to 190 atoms): 33 to 38 s each on one H100.", "r²SCAN relaxations of forms, paths and saddles in the DFT code, 6 runs (97 atoms): 149 to 608 s each on 8 vCPUs (AMD EPYC, AMD EPYC 9755, Intel Xeon).", "r²SCAN single point, with a search for lower electronic states, in the DFT code, 6 runs (96 to 97 atoms): 453 to 739 s each on 8 vCPUs (AMD EPYC, AMD EPYC 9755, Intel Xeon).", "PBEsol single point, with a search for lower electronic states, in the DFT code, 3 runs (96 to 97 atoms): 192 to 308 s each on 8 vCPUs (AMD EPYC).", "RPBE single point, with a search for lower electronic states, in the DFT code, 3 runs (96 to 97 atoms): 239 to 397 s each on 8 vCPUs (AMD EPYC, AMD EPYC 9755).", "r²SCAN relaxation (97 atoms): 46 s on 8 vCPUs (AMD EPYC).", "r²SCAN relaxation (325 atoms): 18 s on one H100."]}